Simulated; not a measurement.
{"formula": "BaMoO4", "space_group": "I4_1/a", "property": "how the gap and the moments change with volume and pressure", "method": {"name": "a calculation under pressure, starting from the crystal as relaxed in LAK", "program": "VASP 6.6.1", "run_in": "LAK", "as_run": ["VASP calculated the response to pressure, in LAK."], "in_general": "The crystal is held at 2% less and more volume, or 1% if its gap is narrow, with its shape and atoms relaxed, in the ground state's own method and magnetic order. The gap is that method's own, and not a hybrid's. No slope counts where the two sides differ widely, as when another band edge or spin state takes over. Our DFT code or VASP gives each cell's forces, stress, moments and levels. Our DFT code relaxes the atoms, and our own scripts do so for VASP, whose stress they correct for its cutoff. They also choose the cells and take differences."}, "structure": {"origin_choice": 2, "cell": {"a": 5.646, "c": 12.831}, "sites": [["Ba", "4a", 0, 0.25, 0.125], ["Mo", "4b", 0, 0.25, 0.625], ["O", "16f", 0.1207, 0.0184, 0.7023]], "relaxed_in": "LAK", "starting_structure": "a measured one from the Crystallography Open Database"}, "values": {"gap's_slope_with_the_logarithm_of_the_volume_in_eV": -0.41, "gap's_slope_with_pressure_in_meV_per_GPa": 6.1, "least_direct_gap's_slope_with_the_logarithm_of_the_volume_in_eV": -0.41, "growth_of_the_moments_for_1%_more_volume_in_%": null, "bulk_modulus_under_hydrostatic_pressure_in_GPa": 67}, "notes_on_the_results": {"notes": ["VASP calculated the response to pressure, in LAK.", "Under pressure: with 2% less and more volume (steps of 0.02 in ln V), and the shape and atoms relaxed, the pressure changes by +1.42 and −1.27 GPa, which is a bulk modulus of 67.2 GPa. Each 1% of volume changes a by 0.29% and c by 0.43%.", "The LAK gap changes by +10 meV when squeezed and by −6 meV when stretched, so dE/d ln V is −0.41 eV and dE/dP is 6.1 meV per GPa.", "The gap stays direct, so the least direct gap has the same slope."]}, "run_times": {"this_calculation": ["The learned potential PET-OMat, finite-difference Hessian to precondition DFT's relaxation, 5 runs (12 atoms): 9 to 10 s each on 4 vCPUs (AMD EPYC), summing to 46 s.", "VASP, LAK relaxation in a fixed cell, 5 runs (12 atoms, 200 k-points): from 3.0 min (2 steps) to 5.5 min (3 steps) on 16 vCPUs (AMD EPYC), summing to 20 min.", "VASP, LAK single point with band energies, 3 runs (12 atoms, 4×4×4 k-mesh, bands at 44 k-points): 6.9 to 7.3 min each on 4 vCPUs (AMD EPYC), summing to 21 min.", "Together these used 6.8 vCPU-hours."]}}